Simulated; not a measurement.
{"formula": "Na3VO2(HIO6)·5H2O", "space_group": "P-1", "property": "spin–orbit splittings at the band edges", "method": {"name": "r²SCAN with spin–orbit coupling", "program": "dft", "known_error": "In our tests on 11 semiconductors with no atom heavier than tellurium, r²SCAN's split-off energies were typically 5% under the measured ones (in Carrier and Wei, arXiv:cond-mat/0403409), while its gaps are usually too narrow, and its spin splittings have had only one test against measurement (Sakano et al., arXiv:1205.3005)."}, "notes": ["The bands, and so the gap, were made self-consistent with spin–orbit coupling, with no atom moved.", "The crystal has an inversion, which with time reversal keeps every level twofold, so no band's spins are split.", "Coordinates of k are in the reciprocal axes of the conventional cell.", "The remaining notes are on the crystal's structure and ground state.", "In a chromate or an alkali metal's vanadate, the gap in r²SCAN+rVV10 can be too wide, as four were by 15 to 23% in our tests."], "structure": {"cell": {"a": 6.049, "b": 8.719, "c": 11.277, "alpha": 70.55, "beta": 84.98, "gamma": 82.33}, "sites": [["Na", "2i", 0.0854, 0.2336, 0.423], ["Na", "2i", 0.093, 0.4724, 0.8522], ["Na", "2i", 0.1829, 0.0799, 0.1546], ["V", "2i", 0.4432, 0.8135, 0.4657], ["H", "2i", 0.0714, 0.8188, 0.065], ["H", "2i", 0.0886, 0.4319, 0.6133], ["H", "2i", 0.1598, 0.5775, 0.3621], ["H", "2i", 0.1691, 0.1299, 0.9006], ["H", "2i", 0.1971, 0.1453, 0.6993], ["H", "2i", 0.3164, 0.5997, 0.9871], ["H", "2i", 0.3532, 0.4163, 0.0754], ["H", "2i", 0.3978, 0.8483, 0.0059], ["H", "2i", 0.4084, 0.7541, 0.1493], ["H", "2i", 0.4122, 0.377, 0.6792], ["H", "2i", 0.4916, 0.5217, 0.7118], ["I", "2i", 0.3461, 0.8674, 0.72], ["O", "2i", 0.0397, 0.5273, 0.3427], ["O", "2i", 0.0833, 0.1917, 0.9498], ["O", "2i", 0.1036, 0.7553, 0.7567], ["O", "2i", 0.1656, 0.0427, 0.7679], ["O", "2i", 0.2402, 0.504, 0.0331], ["O", "2i", 0.2411, 0.7137, 0.4576], ["O", "2i", 0.2752, 0.9763, 0.5496], ["O", "2i", 0.3387, 0.8547, 0.0879], ["O", "2i", 0.3194, 0.2846, 0.5771], ["O", "2i", 0.4129, -0.0056, 0.3198], ["O", "2i", 0.467, 0.7721, 0.8742], ["O", "2i", 0.4448, 0.4114, 0.7497], ["O", "2i", 0.4738, 0.274, 0.3559]], "relaxed_in": "r²SCAN+rVV10", "starting_structure": "a calculated one from the Materials Project"}, "values": {"r²SCAN_gap_without_the_coupling_eV": 3.31, "r²SCAN_gap_with_the_coupling_eV": 3.32, "valence_top_at": "near k = (0.06, 0.04, −0.37)", "conduction_bottom_at": "Γ", "valence_spin_splitting_meV": 0, "valence_spin_splitting_coefficient_α_eV_Å": 0, "conduction_spin_splitting_meV": 0, "conduction_spin_splitting_coefficient_α_eV_Å": 0}, "ground_state": {"method": "r²SCAN+rVV10", "program": "dft", "energy_above_hull_meV_per_atom": 0, "magnetic_order": "none"}, "notes_on_the_results": {"notes": ["Without the coupling, neither edge is a threefold level that lies clear of the other bands, so no split-off energy is given."]}, "run_times": {"this_property": ["r²SCAN single point, 2 runs (58 atoms): 12 s (24 k-points) and 24 s (72 k-points) on 16 vCPUs (AMD EPYC).", "r²SCAN single point with band energies, 2 runs (58 atoms, 24 k-points): 21 s (bands at 37 k-points) and 31 s (bands at 81 k-points) on 16 vCPUs (AMD EPYC).", "r²SCAN+SOC single point with band energies (58 atoms, 24 k-points, with a search for the band edges over many further k-points): 41 s on 16 vCPUs (AMD EPYC).", "Together these used 34 vCPU-minutes."]}}